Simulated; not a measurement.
{"formula": "Pd3Sn2Sb", "space_group": "Cmcm", "property": "electric field gradients and quadrupole couplings", "method": {"name": "r²SCAN", "program": "our DFT code", "known_error": "In our tests on 74 crystals, 83 quadrupole couplings of various elements lay typically 10% from the measured ones, and within 25% four times in five, though small ones can be far off."}, "notes": ["The gradients are for atoms at rest. Vzz is the tensor's principal value of largest size. A coupling is the size of eQVzz/h, for the isotope's tabulated quadrupole moment Q (Stone, IAEA, INDC(NDS)-0833, 2021). A site's number counts its element's sites in the structure's order.", "Spin–orbit coupling is left out, which can move the gradients at and beside Sn and Sb. In our tests it moved some heavy elements' by next to nothing, and Bi's in Bi₂Se₃ by over half."], "caution": "Some of these results are doubtful; see the notes after them.", "values": {"sites": {"Pd1": {"Vzz_1e21_V_per_m2": -6.75, "asymmetry": 0.1, "isotope": "105Pd", "quadrupole_coupling_size_MHz": 108, "highest_NQR_line_MHz": 32.3}, "Pd2": {"Vzz_1e21_V_per_m2": -6.7, "asymmetry": 0.11, "isotope": "105Pd", "quadrupole_coupling_size_MHz": 107, "highest_NQR_line_MHz": 32.0}, "Sn": {"Vzz_1e21_V_per_m2": 4.81, "asymmetry": 0.54}, "Sb": {"Vzz_1e21_V_per_m2": 2.76, "asymmetry": 0.29, "Vzz_axis": "along c", "isotope": "121Sb", "quadrupole_coupling_size_MHz": 36.3, "highest_NQR_line_MHz": 10.7}}}, "structure": {"cell": {"a": 12.234, "b": 7.015, "c": 5.659}, "sites": [["Pd", "4a", 0, 0, 0], ["Pd", "8e", 0.3357, 0, 0], ["Sn", "8g", 0.1693, 0.1632, 0.25], ["Sb", "4c", 0, 0.6717, 0.25]], "relaxed_in": "r²SCAN", "starting_structure": "a calculated one from the Alexandria database"}, "ground_state": {"method": "r²SCAN", "program": "our DFT code", "energy_above_hull_meV_per_atom": 4, "magnetic_order": "none"}, "notes_on_the_results": {"notes": ["At Sb, a coarser mesh of k-points changes the gradient by 15%.", "By Löwdin's projections, Sb's p orbital along the axis of Vzz holds 1.10 electrons, and the two across it 1.10 each on average. These counts move charge from anions to cations, so they compare only between sites with like neighbours, and to about 0.03 electron. In our tests an imbalance of under 0.2 electron followed the gradient poorly.", "The gradient at Pd1 and Pd2 is what is left of large parts that cancel. In our repeats of gradients over 0.3 × 10²¹ V/m² that passed our other checks, our DFT code's and VASP's sizes differed by over a quarter at 3 of 36 sites of Pd and 12 of 55 of Pt.", "At Pd1, Pd2 and Sn, a coarser mesh of k-points may change the gradient by up to a quarter, or by 0.04 × 10²¹ V/m² where it is small."]}, "run_times": {"this_property": ["Our DFT code, r²SCAN single point with electric field gradients (12 atoms, 891 k-points): 24 s on 16 vCPUs (AMD EPYC).", "Our DFT code, r²SCAN single point with electric field gradients (12 atoms, 360 k-points): 31 s on 4 vCPUs (AMD EPYC).", "Our DFT code, r²SCAN single point (12 atoms, 360 k-points): 43 s on 4 vCPUs (AMD EPYC).", "Together these used 11 vCPU-minutes."]}}